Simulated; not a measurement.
{"material": "amorphous SiO₂/largely crystalline HfO₂ with an oxide layer of Ho", "family": "dipole layers between amorphous silica and largely crystalline hafnia", "design": {"dopant": "Ho", "codopant": null, "share": 50}, "added_cations_1e14_per_cm2": {"Ho": 7.26}, "method": "Learned potentials made this structure. NEP89 quenched the two films, and PET-MAD relaxed them, and then, with every mass set to 25 u, melted the middle of the stack at 5000 K, held it at 3200 K for 4.5 ps, cooled it to 1400 K in 9 ps and then to 100 K, and relaxed it. r²SCAN in our DFT code at 500 eV (PAW, Γ point, dipole correction) then relaxed it for up to 12 steps, towards 0.12 eV/Å. Atoms tagged 0 stayed where the potentials put them, and those tagged 2 moved as one body. The undoped stacks' and crystalline oxides' values were calculated beforehand in our DFT code, with the same PAW files. A threshold shift is the vacuum step of a blank, which is the same stack with a layer of HfO₂, less this stack's. The learned potential is poor for open 4f shells, so it melted Y in place of Ho, and only the DFT relaxation tells the two apart. There Ho is trivalent, with its 4f electrons held in the core, so their levels are left out of the gap.", "check_against_measurements": "This method missed its check: for six elements, differences between mean shifts were 0.32 V off, where 0.25 was allowed and predicting no change gives 0.44. That supports a large change's direction, and not its size. The other quantities are unchecked. No measured shift was compared for Ho.", "limits": "There is no silicon channel, gate metal or fixed charge, and the layer was put at the interface by hand. The potentials have no explicit long-range electrostatics. PET-MAD's energies favour large dipoles more than r²SCAN's do, so it probably exaggerates differences between layers. The slab's free faces can set its gap. The melt's height is fixed by an assumed volume for each oxide, which the added thickness mostly repeats.", "note": "This is one small glass. Its step scatters from glass to glass by 0.6 to 1.2 V, depending on the layer, so only the mean of many is a prediction. A state's shares are as our DFT code divides it among the atoms, and another division would give other shares.", "caution": "Some of these results are doubtful; see the notes after them.", "zero_of_the_shifts": "The blank only adds HfO₂ to HfO₂, which should shift nothing, yet its vacuum step lies 0.26 ± 0.05 V from that of the stack with no layer, for an unknown cause. So the zero of these shifts is unsure by about that much, and those from the blank were mostly more negative than the measured ones.", "threshold_shift_of_all_cells_V": {"mean": -0.288, "standard_error": 0.065, "cells": 128, "mean_from_the_stack_with_no_layer": -0.023}, "r2SCAN": {"vacuum_step_hafnia_less_silica_eV": -1.631, "slab_gap_eV": 4.026, "highest_filled_state_shares": {"O": 0.95, "Si": 0.01, "Hf": 0.01, "Ho": 0.02}, "lowest_empty_state_shares": {"O": 0.39, "Si": 0.0, "Hf": 0.6, "Ho": 0.0}, "threshold_shift_V": -0.049, "largest_force_left_eV_per_angstrom": 0.045, "dopants": {"Ho": {"effective_coordination_number": 5.39, "oxygen_bond_angstrom": 2.252, "share_of_its_oxygens_on_Si": 0.39, "share_of_its_oxygens_on_Hf": 0.61}}, "Si_O_Si_bridges": 42, "oxygens_on_one_Si": 12, "O_O_bonds": 0}, "structure_from_the_learned_potentials": {"cell_angstrom": [10.5, 10.5, 29.0], "elements": "O O Si O O Si O Si Si O O O Si O O O O O O O O O O Si O O O O O Si Si O Si Si O O O O Si O O O O Si Si O Si Si Si O O Si Si O Si O O O Si O O O Si O Si O O Si O O O Si O O Hf O O O Hf O Hf O O O O O O Hf O O Hf O O O O O Hf O Hf O Hf O Hf O Hf Hf O Hf Hf Hf O Hf O O Hf O O Hf O Hf O Hf O O O O O O O O Hf Hf O Hf O O O O Hf O Hf O O O O Ho Ho O O Ho O O O O Ho Ho Ho O O O O Ho Ho O", "tags": "10111001000001111011110001100110010111100010001010000010110100100001101012122121121112211211112112221122221222212121212211221221111211122221121211111111111111111111", "positions_angstrom": [[8.267, 9.261, 11.437], [4.267, 9.809, 8.809], [3.666, 1.436, 11.822], [0.654, 2.126, 11.34], [5.086, 0.781, 12.148], [1.011, 0.326, 6.762], [6.202, 9.382, 6.888], [9.229, 9.362, 12.808], [4.406, 6.244, 7.23], [1.91, 1.123, 5.66], [3.037, 5.492, 7.621], [6.726, 3.792, 5.201], [10.164, 8.204, 6.649], [1.228, 6.74, 9.936], [9.944, 7.941, 12.96], [0.362, 4.347, 20.161], [7.674, 2.625, 11.776], [7.624, 4.59, 7.619], [2.181, 9.135, 10.384], [4.843, 8.387, 12.818], [3.774, 3.009, 12.256], [3.126, 1.091, 10.271], [8.337, 10.475, 7.879], [10.288, 6.881, 9.19], [7.386, 8.302, 8.927], [1.582, 3.792, 9.279], [8.269, 9.268, 18.454], [5.408, 3.419, 7.482], [9.9, 5.67, 8.184], [2.304, 7.574, 10.82], [5.046, 7.175, 11.82], [10.489, 1.35, 7.467], [3.357, 1.663, 6.187], [0.693, 3.64, 10.651], [8.288, 2.269, 6.547], [9.581, 4.04, 10.52], [2.451, 0.699, 12.725], [10.286, 0.116, 12.725], [7.804, 7.974, 10.47], [9.252, 4.658, 5.697], [2.946, 2.609, 7.468], [0.332, 9.541, 6.036], [3.855, 7.109, 10.656], [2.288, 4.052, 7.796], [7.985, 3.82, 6.229], [8.599, 2.178, 9.183], [8.198, 3.192, 10.367], [4.647, 9.438, 7.268], [2.817, 10.262, 9.382], [0.233, 6.815, 6.014], [1.908, 10.267, 7.986], [6.268, 4.406, 8.472], [8.918, 1.454, 7.785], [4.84, 5.424, 5.864], [0.934, 1.28, 12.706], [10.433, 8.205, 8.263], [2.01, 7.273, 12.429], [6.793, 4.012, 9.946], [7.622, 9.087, 7.542], [9.124, 7.041, 10.31], [4.16, 0.255, 6.415], [5.475, 5.844, 8.439], [0.788, 7.318, 13.63], [4.175, 7.852, 7.021], [10.364, 5.351, 6.652], [8.543, 8.26, 6.489], [1.026, 4.237, 6.795], [1.675, 2.74, 15.542], [0.875, 2.274, 14.061], [4.233, 2.712, 5.271], [5.999, 7.884, 15.831], [5.255, 3.833, 5.886], [5.402, 2.251, 17.75], [6.714, 0.775, 23.739], [6.382, 2.519, 19.616], [6.717, 4.274, 23.749], [1.463, 0.773, 23.74], [0.3, 0.683, 20.202], [2.759, 9.515, 23.371], [0.517, 6.154, 17.958], [6.716, 5.829, 19.572], [9.484, 2.523, 21.98], [5.378, 0.734, 20.164], [2.654, 1.03, 19.143], [3.319, 9.192, 18.738], [9.156, 7.775, 23.792], [6.762, 6.021, 21.787], [6.879, 2.546, 16.103], [10.45, 2.355, 18.397], [6.759, 9.525, 21.782], [1.726, 5.911, 19.544], [3.764, 9.557, 16.316], [5.44, 4.264, 20.178], [5.884, 7.772, 19.972], [6.763, 2.531, 21.785], [8.553, 6.447, 19.123], [7.068, 6.114, 15.855], [1.511, 6.019, 21.787], [2.761, 2.519, 23.373], [6.715, 7.776, 23.741], [6.65, 9.692, 19.652], [8.617, 7.416, 16.437], [8.01, 9.521, 23.366], [4.231, 9.517, 21.98], [0.097, 0.773, 22.266], [8.012, 2.521, 23.37], [2.497, 1.64, 16.421], [8.011, 6.022, 23.372], [2.76, 6.017, 23.375], [0.096, 7.772, 22.266], [3.904, 7.769, 23.797], [3.901, 0.574, 17.586], [3.909, 4.267, 23.799], [7.72, 5.612, 14.006], [5.345, 7.769, 22.27], [0.663, 7.784, 20.028], [4.234, 6.019, 21.987], [9.401, 0.648, 18.502], [1.463, 7.769, 23.742], [0.1, 4.272, 22.27], [7.695, 3.91, 19.051], [1.622, 9.63, 19.634], [9.156, 0.769, 23.791], [9.482, 9.523, 21.974], [6.164, 0.876, 15.244], [3.904, 0.764, 23.793], [1.514, 2.529, 21.786], [0.388, 3.533, 16.151], [3.4, 6.514, 18.705], [2.498, 4.044, 18.737], [4.479, 7.891, 17.555], [5.35, 4.271, 22.274], [2.79, 3.887, 15.179], [1.471, 2.576, 19.645], [0.278, 9.584, 18.094], [4.236, 2.522, 21.986], [1.509, 9.52, 21.783], [9.159, 4.27, 23.793], [5.345, 0.769, 22.267], [5.882, 6.03, 17.727], [9.694, 7.718, 18.098], [1.466, 4.272, 23.748], [7.863, 0.992, 19.721], [9.484, 6.022, 21.983], [1.276, 4.587, 11.765], [6.364, 4.227, 13.117], [3.556, 8.434, 14.544], [4.837, 5.752, 12.65], [5.74, 4.305, 15.487], [3.895, 4.789, 16.989], [6.549, 7.193, 11.142], [8.187, 9.747, 13.992], [3.657, 6.756, 16.07], [1.425, 8.303, 14.693], [2.79, 4.78, 13.122], [9.655, 4.353, 18.065], [6.931, 0.894, 13.108], [7.717, 2.762, 14.27], [8.268, 1.225, 16.93], [0.599, 5.788, 14.09], [5.715, 9.778, 17.869], [9.576, 4.226, 14.503], [7.312, 9.59, 16.135], [8.281, 4.426, 16.366]]}, "structure_after_r2SCAN": {"cell_angstrom": [10.5, 10.5, 29.0], "elements": "O O Si O O Si O Si Si O O O Si O O O O O O O O O O Si O O O O O Si Si O Si Si O O O O Si O O O O Si Si O Si Si Si O O Si Si O Si O O O Si O O O Si O Si O O Si O O O Si O O Hf O O O Hf O Hf O O O O O O Hf O O Hf O O O O O Hf O Hf O Hf O Hf O Hf Hf O Hf Hf Hf O Hf O O Hf O O Hf O Hf O Hf O O O O O O O O Hf Hf O Hf O O O O Hf O Hf O O O O Ho Ho O O Ho O O O O Ho Ho Ho O O O O Ho Ho O", "tags": "10111001000001111011110001100110010111100010001010000010110100100001101012122121121112211211112112221122221222212121212211221221111211122221121211111111111111111111", "positions_angstrom": [[8.239, 9.243, 11.348], [4.267, 9.809, 8.809], [3.72, 1.501, 11.686], [0.615, 2.021, 11.138], [5.15, 0.856, 11.926], [1.011, 0.326, 6.762], [6.202, 9.382, 6.888], [9.29, 9.281, 12.65], [4.406, 6.244, 7.23], [1.91, 1.123, 5.66], [3.037, 5.492, 7.621], [6.726, 3.792, 5.201], [10.164, 8.204, 6.649], [1.218, 6.728, 9.938], [9.921, 7.818, 12.742], [0.334, 4.16, 19.701], [7.661, 2.516, 11.641], [7.624, 4.59, 7.619], [2.202, 9.142, 10.382], [4.824, 8.404, 12.608], [3.874, 3.076, 12.124], [3.123, 1.155, 10.162], [8.337, 10.475, 7.879], [10.288, 6.881, 9.19], [7.386, 8.302, 8.927], [1.587, 3.819, 9.271], [8.238, 9.067, 17.984], [5.408, 3.419, 7.482], [9.9, 5.67, 8.184], [2.323, 7.566, 10.772], [5.046, 7.129, 11.695], [10.489, 1.35, 7.467], [3.357, 1.663, 6.187], [0.681, 3.587, 10.605], [8.288, 2.269, 6.547], [9.58, 4.05, 10.519], [2.523, 0.748, 12.583], [10.413, -0.056, 12.476], [7.796, 7.923, 10.432], [9.252, 4.658, 5.697], [2.946, 2.609, 7.468], [0.332, 9.541, 6.036], [3.841, 7.059, 10.54], [2.288, 4.052, 7.796], [7.985, 3.82, 6.229], [8.599, 2.178, 9.183], [8.205, 3.207, 10.324], [4.647, 9.438, 7.268], [2.82, 10.273, 9.364], [0.233, 6.815, 6.014], [1.908, 10.267, 7.986], [6.268, 4.406, 8.472], [8.918, 1.454, 7.785], [4.84, 5.424, 5.864], [0.961, 1.186, 12.493], [10.433, 8.205, 8.263], [2.033, 7.222, 12.389], [6.793, 4.046, 9.954], [7.622, 9.087, 7.542], [9.112, 6.997, 10.285], [4.16, 0.255, 6.415], [5.475, 5.844, 8.439], [0.704, 7.229, 13.535], [4.175, 7.852, 7.021], [10.364, 5.351, 6.652], [8.543, 8.26, 6.489], [1.026, 4.237, 6.795], [1.583, 2.604, 15.28], [0.772, 2.13, 13.836], [4.233, 2.712, 5.271], [5.982, 7.732, 15.51], [5.255, 3.833, 5.886], [5.318, 2.087, 17.36], [6.7, 0.575, 23.274], [6.366, 2.317, 19.183], [6.703, 4.074, 23.284], [1.448, 0.572, 23.275], [0.26, 0.476, 19.75], [2.744, 9.315, 22.906], [0.498, 5.96, 17.501], [6.706, 5.63, 19.101], [9.47, 2.322, 21.515], [5.354, 0.535, 19.707], [2.633, 0.817, 18.798], [3.291, 8.991, 18.313], [9.141, 7.574, 23.327], [6.748, 5.821, 21.322], [6.844, 2.396, 15.775], [10.403, 2.17, 17.977], [6.744, 9.324, 21.317], [1.688, 5.719, 19.084], [3.75, 9.42, 15.929], [5.432, 4.068, 19.722], [5.867, 7.568, 19.501], [6.749, 2.331, 21.32], [8.532, 6.239, 18.615], [7.042, 5.954, 15.41], [1.496, 5.818, 21.322], [2.746, 2.318, 22.908], [6.7, 7.576, 23.276], [6.646, 9.496, 19.209], [8.61, 7.252, 15.946], [7.996, 9.321, 22.901], [4.216, 9.317, 21.515], [0.082, 0.572, 21.801], [7.997, 2.32, 22.905], [2.388, 1.487, 16.142], [7.997, 5.821, 22.908], [2.745, 5.816, 22.91], [0.082, 7.571, 21.802], [3.89, 7.568, 23.332], [3.878, 0.403, 17.234], [3.894, 4.067, 23.334], [7.657, 5.395, 13.59], [5.331, 7.569, 21.805], [0.636, 7.579, 19.581], [4.219, 5.819, 21.522], [9.381, 0.453, 18.078], [1.448, 7.568, 23.278], [0.085, 4.072, 21.805], [7.643, 3.685, 18.523], [1.584, 9.427, 19.179], [9.141, 0.569, 23.326], [9.468, 9.322, 21.509], [6.14, 0.718, 14.914], [3.889, 0.563, 23.328], [1.499, 2.328, 21.321], [0.289, 3.428, 15.821], [3.372, 6.302, 18.235], [2.482, 3.85, 18.309], [4.466, 7.709, 17.127], [5.336, 4.071, 21.809], [2.719, 3.735, 14.941], [1.441, 2.383, 19.184], [0.25, 9.389, 17.642], [4.221, 2.321, 21.521], [1.495, 9.319, 21.318], [9.144, 4.069, 23.328], [5.33, 0.569, 21.802], [5.841, 5.825, 17.289], [9.687, 7.522, 17.582], [1.452, 4.071, 23.283], [7.848, 0.775, 19.312], [9.469, 5.821, 21.518], [1.251, 4.422, 11.809], [6.197, 3.992, 12.828], [3.412, 8.315, 14.228], [4.827, 5.727, 12.529], [5.676, 4.126, 15.101], [3.908, 4.618, 16.653], [6.554, 7.119, 11.063], [8.31, 9.705, 13.853], [3.626, 6.579, 15.61], [1.273, 8.261, 14.586], [2.811, 4.812, 13.064], [9.624, 4.176, 17.63], [6.995, 0.745, 12.865], [7.692, 2.59, 13.996], [8.217, 1.083, 16.574], [0.532, 5.704, 13.964], [5.682, 9.63, 17.47], [9.515, 4.086, 14.114], [7.26, 9.443, 15.81], [8.248, 4.326, 15.957]]}, "notes_on_the_results": {"known_limit": "Where our DFT code holds a lanthanide's 4f shell in the core, it uses pslibrary's PAW files with an added f projector. That projector was set by agreement with VASP, so a repeat in VASP isn't wholly independent. "}, "run_times": ["melt and quench of 2 cells with the learned potential PET-MAD, 64 runs (164 atoms): 2,412 to 5,199 s each on 4 vCPUs (AMD EPYC, Intel Xeon).", "r²SCAN relaxation in our DFT code, 128 runs (164 atoms): 117 to 1,041 s each on 16 vCPUs (AMD EPYC, Intel Xeon).", "HSE06 single point in our DFT code, 4 runs (164 atoms): 493 to 879 s each on 16 vCPUs (AMD EPYC, Intel Xeon)."]}